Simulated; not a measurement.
{"formula": "Rb2Cu2TiS4", "space_group": "P4_2/mcm", "property": "the paramagnet's gap, local moments and mass enhancement, from its d electrons' repulsion", "method": {"name": "DFT+DMFT, starting from the crystal as relaxed in r²SCAN", "program": "w2dynamics 1.1.5; Quantum ESPRESSO 7.5; TRIQS 4.0.2", "settings": {"double_counting": "fixed", "bands": "pbesol", "kelvin": 600, "anion_u": true}, "run_in": "PBEsol+DMFT at 600 K with a fixed double counting", "by_quantity": ["band gap: PBEsol+DMFT at 600 K with a fixed double counting, paramagnetic"], "in_general": "Dynamical mean-field theory solves open d shells' density–density repulsion by quantum Monte Carlo, without magnetic order, spin–orbit coupling or correlations between atoms. It starts from DFT, with a fixed U lowering anions' p levels. U is from linear response (±0.5 eV), and J 70% of the atom's. Gaps are mostly within 1 eV of measurement (Fe₂O₃'s is nearly doubled), γ within about threefold. Some Mott insulators stay metallic. This calculation starts from PBEsol's bands. In our tests its gaps on r²SCAN's and PBEsol's bands differed by up to about 0.8 eV, either way. On r²SCAN's its γ was lower in 9 of 10 metals, typically by 15%, and so further below measurement in 8. On r²SCAN's bands over a third of the high-spin oxides of Mn, Fe and Co didn't settle, and so got no values. On PBEsol's, the fluoride MnF₂'s gap is 2 to 4 eV too narrow. Quantum ESPRESSO gives the bands and U. TRIQS gives the orbitals and lattice sums, and w2dynamics the Monte Carlo, which TRIQS repeats. Our own scripts run the loop, fit the self-energy, and derive gaps, masses and γ.", "caveats": ["A broad band may give none, though it holds many states. The gap is found from a self-energy that is continued from imaginary frequencies, so gaps that differ by under about 0.4 eV may differ only by noise.", "Hund's coupling, the double counting and the use of a U on anions were chosen here to suit measured gaps, masses and heat capacities, perhaps including this crystal's."]}, "structure": {"cell": {"a": 5.591, "c": 13.294}, "sites": [["Rb", "4i", 0.2611, 0.2611, 0], ["Cu", "4e", 0, 0.5, 0.25], ["Ti", "2b", 0, 0, 0.25], ["S", "8o", 0.2387, 0.2387, 0.3454]], "relaxed_in": "r²SCAN", "starting_structure": "a measured one from the Crystallography Open Database"}, "values": {"paramagnet's_state_by_DMFT_(insulator_semimetal_bad_metal_damped_metal_or_Fermi_liquid)": "insulator", "paramagnet's_gap_by_DMFT_in_eV": 1.6, "magnetic_ions'_share_of_the_states_at_the_poorer_edge_of_the_gap_by_DMFT_taken_as_0_if_there_is_no_gap_or_a_wide_band_sets_it_in_%": 0, "mass_enhancement_by_DMFT": null, "electronic_heat_capacity_coefficient_γ_by_DMFT_per_formula_unit_in_mJ/(mol_K²)": null, "paramagnet's_largest_lasting_local_moment_along_one_axis_by_DMFT_in_μB": 0.1, "largest_instantaneous_local_moment_along_one_axis_by_DMFT_in_μB": 1.51}, "notes_on_the_results": {"notes": ["DFT+DMFT of the paramagnet at 600 K, by w2dynamics and TRIQS on Quantum ESPRESSO's PBEsol bands without spin. The p levels are lowered by a fixed U, from linear response in other compounds: 3 eV on S. The d shells have U from linear response and J at 70% of the free atom's: 4.0 and 0.57 eV for Ti. Those of Cu have too few states just above or just below the Fermi level to count as open, and were left as bands. The double counting is fixed at the bands' own d counts, which holds the shells near those, in place of the density's feedback.", "The paramagnet is an insulator, with a gap of 1.6 eV, where the bands have a gap of 1.7 eV. In their nearest 0.5 eV, the main bodies of states are 4% Ti d on the filled side and 67% Ti d on the empty one.", "Ti's d shell holds 2.66 electrons with its share of the bonds (2.71 in the bands), and that number fluctuates by ±1.00. Electrons in each orbital, lowest level first (x lies along a, and z at right angles to a and b): e (dz²) 0.44; e (dx²−y²) 0.52; t₂ (dxy) 0.54; t₂ (dxz and dyz) 0.58 × 2.", "Ti's moment is 1.51 μB at any instant, as a root mean square along one axis, and 0.05 μB of that lasts rather than being screened. Its d states peak at about −1.9 and +1.3 eV from the middle of the gap. Peaks that lie over 1 eV away are rough, and may merge. A broad band may give none, though it holds many states. The gap is found from a self-energy that is continued from imaginary frequencies, so gaps that differ by under about 0.4 eV may differ only by noise."]}, "run_times": {"this_calculation": ["Quantum ESPRESSO, DFPT@PBEsol linear-response Hubbard U with its ground state (18 atoms, 1 perturbed atom, coarse k- and q-meshes): 7.7 min on 16 vCPUs (AMD EPYC)."]}}